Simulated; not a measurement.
{"fragment": "COH", "formula": "CHO", "face": "Mo(110)", "about": "Part of a network of reactions for the thermal atomic layer deposition of Mo on itself. The slab was cut from the crystal at rev-vdW-DF2's lattice (a = 3.149 Å), and is 6.7 Å thick, with its lowest 50% of atoms held. In rev-vdW-DF2's tests of this slab with Cl, CO and an adatom, a finer k-mesh than the energies' moved an energy of adsorption by up to 0.03 eV (1.5%), a wider cell (where the site was the same) by 0.02 eV (0.8%), and more held layers by 0.02 eV (0.9%), where the percentages are of those energies' mean size. ", "method": "Plane-wave PAW DFT. rev-vdW-DF2 made the structures and vibrations, from starts that learned potentials proposed, and r²SCAN+rVV10, optB88-vdW and RPBE are single points on those structures. optB88-vdW is close kin to rev-vdW-DF2, so their agreement shows little, and RPBE has no dispersion, so it binds large fragments too weakly. A star marks what is adsorbed. Each fragment is alone in its cell on a clean face, where a film that grows is crowded and rough. Energies are electronic, with no zero-point energy unless they say so. The slab is Mo64, with its lowest 32 atoms held, in a cell of 1.12 nm² by 22.5 Å, with a dipole correction. Its k-mesh is 2×2 shifted for structures and 3×3 for energies, which are extrapolated from a Gaussian smearing of 0.2 eV. Each energy had a search for lower electronic states. rev-vdW-DF2's also tested for a magnet, and the other methods have spin only where it found one. Free molecules and solids were relaxed in rev-vdW-DF2 too, in cells and meshes of their own, and each method has one cutoff for them and the slab. Atoms count as bonded within 1.22 times the sum of their covalent radii plus 0.1 Å, and hollows of different stacking aren't told apart. Wavenumbers are with the slab held still, so by the reduced mass the stretch of a bond to one of its atoms is too low, by up to about half where that atom is much the lighter.", "search": "The learned potential PET-MAD relaxed 40 starts, which were made by docking it at random sites. It then tried 16 changes to the lowest. Another learned potential relaxed 48 more starts. DFT relaxed 2 of the proposed structures.", "known_errors": ["Against 9 binding energies of H, O and small molecules on Ru, Rh and Ir, derived from measurements, the mean absolute error was 0.33 eV (29% of the mean size) in rev-vdW-DF2, 0.49 (43%) in r²SCAN+rVV10, 0.33 (29%) in optB88-vdW and 0.29 (25%) in RPBE. In rev-vdW-DF2, all of them were too strong. RPBE's error is mostly that of NH₃ and two alkanes, which it binds too weakly or not at all. In rev-vdW-DF2, 7 differences between them of over 0.2 eV (0.61 on average) were 25% off, and 100% had the right sign. So rev-vdW-DF2 missed our pass mark (0.2 eV and 25%, with differences under 50% off and 85% right in sign). Trends between faces are barely tested. No measured case had a halogen, a precursor or a large ligand, or was on Mo or a compound.", "A random 75 early fragments were searched again, about three times as hard and from another seed. In rev-vdW-DF2 that found a state over 0.1 eV lower (3% of a mean formation energy) in 6 of them, by at most 0.8 eV. The larger ones among them had had about 50 to 65 starts on PET-MAD, where later ones have 112."], "formation_energy_eV": {"reaction": "CH4(g) + H2O(g) → COH* + 2.5 H2(g)", "rev-vdW-DF2": 0.91, "r²SCAN+rVV10": 1.01, "optB88-vdW": 0.92, "RPBE": 1.46, "range": "0.55 eV, 51% of their mean size (0.10 eV without RPBE)", "signs": "agree"}, "in_rev-vdW-DF2": {"bonded": "C to 4 Mo", "bonds_to_the_slab_Å": {"C1–Mo(s)": [2.09, 2.09, 2.51, 2.52]}, "own_bonds_Å": {"C1–O2": 1.37, "O2–H3": 0.98}, "bader_charge_e": -0.82, "bader_charges_e": {"C1": -0.3, "O2": -1.07, "H3": 0.55}, "work_function_eV": {"clean": 4.84, "with_it": 4.74}, "d_band_centre_of_the_bonded_atoms_when_clean_eV": -0.21, "largest_move_of_a_slab_atom_Å": 0.09, "wavenumbers_cm-1": "87 162 233 308 355 467 1071 1194 3542", "structure_Å": "C1 0.00 0.00 1.34; O2 0.03 0.04 2.71; H3 -0.49 -0.70 3.07; Mo(s) -1.77 1.25 0.07; Mo(s) -0.94 -1.33 0.02; Mo(s) 0.95 1.33 0.03; Mo(s) 1.78 -1.25 0.07"}, "run_times": ["a search for a fragment's poses with the learned potential PET-MAD (67 atoms): 81 s on 16 vCPUs (AMD EPYC).", "relaxations with a learned potential, and not DFT (67 atoms): 6 s on one shared H100.", "rev-vdW-DF2 relaxation of a slab, 3 runs (64 to 67 atoms): 29 to 102 s each on 16 vCPUs (AMD EPYC).", "rev-vdW-DF2 single point on a slab, with a search for lower electronic states, 3 runs (64 to 67 atoms): 19 to 242 s each on 16 vCPUs (AMD EPYC).", "r²SCAN+rVV10 single point on a slab, with a search for lower electronic states, 2 runs (64 to 67 atoms): 100 to 123 s each on 16 vCPUs (AMD EPYC).", "optB88-vdW single point on a slab, with a search for lower electronic states, 2 runs (64 to 67 atoms): 37 to 40 s each on 16 vCPUs (AMD EPYC).", "RPBE single point on a slab, with a search for lower electronic states, 2 runs (64 to 67 atoms): 32 to 34 s each on 16 vCPUs (AMD EPYC).", "rev-vdW-DF2 force constants of an adsorbate by finite differences in the DFT code (67 atoms): 264 s on 16 vCPUs (AMD EPYC)."]}